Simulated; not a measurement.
{"formula": "CsClO4", "space_group": "Pnma", "property": "Seebeck coefficient against doping and temperature", "of": {"carriers": "electrons"}, "method": {"name": "Boltzmann equation at a constant relaxation time, on HSE06's bands with spin–orbit coupling, as our own script fitted them to its levels and r²SCAN's", "program": "The DFT code and BoltzTraP2 26.3.1", "known_error": "In our only tests with gaps over 1 eV in r²SCAN, on three oxides and TiCoSb, whose gaps reach 2.2 eV, it fell short of all 14 measured coefficients, typically by a third. Our checks add no k-points between the lines that a note describes, so a value can occasionally be off by several times what they show, above all where many bands cross near an edge, as in a supercell."}, "notes": ["Each mass is that of one parabolic band with as many electrons and the same conductivity or Seebeck coefficient.", "The values without an axis are for grains of all orientations side by side.", "While one sign of carrier conducts, the coefficient depends on how the relaxation time changes with energy, and not on its length. The second set of values has scattering in proportion to the density of states, which in doped crystals missed measurements by more, nearly always falling short, and sometimes had the wrong sign.", "The highest power factor is sought among the dopings of 10¹⁷ to 10²¹ per cm³ that give the coefficient the carriers' own sign, and leave the Fermi level within 0.5 eV of the gap.", "Doping only moves the Fermi level in the static crystal's bands, which is crude at 10²¹ per cm³. Phonon drag and polarons are left out, and whether the crystal can be so doped or so heated isn't calculated.", "The remaining notes are on the crystal's structure and ground state.", "The gap in r²SCAN is typically 20 to 30% too narrow, by our tests."], "structure": {"cell": {"a": 9.943, "b": 5.951, "c": 7.856}, "sites": [["Cs", "4c", 0.187, 0.25, 0.1621], ["Cl", "4c", 0.0603, 0.25, 0.6962], ["O", "4c", 0.1644, 0.25, 0.5674], ["O", "4c", 0.4288, 0.25, 0.8815], ["O", "8d", 0.0752, 0.0515, 0.8026]], "relaxed_in": "r²SCAN", "starting_structure": "a calculated one from the Materials Project"}, "values": {"net_doping_per_cm3": [1e+18, 1e+19, 1e+20, 1e+21], "seebeck_coefficient_microvolt_per_K": {"300 K": [-409, -218, -72, null], "600 K": [-500, -304, -128, null], "900 K": [-553, -356, -171, null]}, "seebeck_coefficient_with_scattering_by_density_of_states_microvolt_per_K": {"300 K": [-364, -177, -48, null], "600 K": [-453, -259, -92, null], "900 K": [-504, -308, -128, null]}, "seebeck_coefficient_by_axis_microvolt_per_K": {"a": {"300 K": [null, null, -71, null], "600 K": [-499, -303, -128, null], "900 K": [-552, -355, -170, null]}, "b": {"300 K": [-410, -218, -72, null], "600 K": [-500, -304, -129, null], "900 K": [-554, -357, -172, null]}, "c": {"300 K": [null, -218, -72, null], "600 K": [-500, -304, -128, null], "900 K": [-553, -356, -171, null]}}, "conductivity_over_relaxation_time_1e18_per_ohm_m_s": {"300 K": [0.053, 0.53, 5.1, null], "600 K": [0.052, 0.52, 5.1, null], "900 K": [0.051, 0.51, 4.9, null]}, "conductivity_over_relaxation_time_by_axis_1e18_per_ohm_m_s": {"a": {"300 K": [null, null, 5.0, null], "600 K": [0.051, 0.51, 4.9, null], "900 K": [0.049, 0.49, 4.8, null]}, "b": {"300 K": [0.052, 0.52, 5.1, null], "600 K": [0.051, 0.51, 5.0, null], "900 K": [0.05, 0.5, 4.9, null]}, "c": {"300 K": [null, 0.55, 5.3, null], "600 K": [0.054, 0.54, 5.2, null], "900 K": [0.052, 0.52, 5.1, null]}}, "fermi_level_above_the_conduction_band_bottom_eV": {"300 K": [-0.06, 0.01, 0.14, null], "600 K": [-0.17, -0.04, 0.13, null], "900 K": [-0.3, -0.12, 0.1, null]}, "conductivity_mass_in_electron_masses": {"300 K": [0.53, 0.53, 0.55, null], "600 K": [0.54, 0.54, 0.56, null], "900 K": [0.56, 0.56, 0.57, null]}, "seebeck_mass_in_electron_masses": {"300 K": [0.52, 0.52, 0.53, null], "600 K": [0.53, 0.53, 0.53, null], "900 K": [0.53, 0.53, 0.53, null]}, "highest_power_factor_over_relaxation_time_1e10_W_per_m_K2_s": {"300 K": 3.0, "600 K": 8.3, "900 K": 15}, "doping_at_that_power_factor_per_cm3": {"300 K": 3e+19, "600 K": 9e+19, "900 K": 2e+20}, "seebeck_coefficient_at_that_power_factor_microvolt_per_K": {"300 K": -130, "600 K": -136, "900 K": -136}, "gap_of_these_bands_eV": 7.73}, "ground_state": {"method": "r²SCAN", "program": "dft", "energy_above_hull_meV_per_atom": 16, "magnetic_order": "none"}, "notes_on_the_results": {"notes": ["The bands are r²SCAN's, corrected by a fit to HSE06's own levels at 36 k-points. Near the edges the fit misses a point that is left out of it by about 1 meV, on average.", "The bands have a gap of 7.73 eV, against a gap of 6.58 eV in r²SCAN with spin–orbit coupling.", "Within 0.3 eV of their bottom, the conduction bands have minima at Γ (one valley).", "The sums count the calculated bands' states within 1.2 eV of the band edges, with BoltzTraP2's limit on the Fermi function's argument (fd._FD_XMAX) set to 60. For the second set, our script finds the mean squared velocity at each energy in bins of 0.005 meV, on up to eight randomly shifted k-meshes.", "BoltzTraP2 interpolated the bands from 219 k-points that symmetry leaves distinct, and misses further points near the edges by about 1 meV. The crystal's lattice planes lie up to 9.9 Å apart, so each k-point near a band edge was put on a line of 12 across the zone, at right angles to those planes. As a check, the sums were repeated with lines of half as many, and with a Fourier series that is smoother from one line to the next, each time with other random shifts. That changes the given tables of Seebeck coefficients and conductivities by 5% or less, with a coefficient's size taken as at least 86 μV/K and at most 500. Any that it changes by over 5%, or doesn't give, is null, as is an axis's coefficient wherever its conductivity is. So is any mass or power factor that rests on one, or itself changes by over 10%, or whose best doping isn't settled.", "A Seebeck coefficient is also null where the Fermi level would lie over 0.5 eV beyond the gap, which wasn't calculated."]}, "run_times": {"this_property": ["r²SCAN+SOC single point with band energies, 5 runs (24 atoms, 24 k-points): from 10 s (bands at 6 k-points) to 42 s (bands at 57 k-points) on 16 vCPUs, summing to 2.1 min.", "Gaussian-process model of a hybrid's correction to the bands, 3 runs: 1 to 2 s each on 4 vCPUs (AMD EPYC), summing to 5 s.", "HSE06+SOC single point with band energies, 3 runs (24 atoms, 12 k-points, light settings): from 2.1 min to 3.1 min (both of those: bands at 9 k-points) on 32 vCPUs (Intel Xeon), summing to 7.9 min.", "r²SCAN+SOC single point with band energies, 2 runs (24 atoms, 24 k-points): 2.7 min (bands at 75 k-points) and 5.4 min (bands at 76 k-points) on 16 vCPUs (Intel Xeon).", "BoltzTraP2, band interpolation and Boltzmann transport, 3 runs (24 atoms, 16 bands): from 28 s to 30 s (both of those: 219 irreducible k-points) on 4 vCPUs (AMD EPYC), summing to 87 s.", "BoltzTraP2, band interpolation and search for valleys (24 atoms, 16 bands, 74 irreducible k-points): 4 s on 4 vCPUs (AMD EPYC).", "Together these used 7.0 vCPU-hours."]}}